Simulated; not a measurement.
{"formula": "FePdOTe", "space_group": "P4/nmm", "property": "lattice thermal conductivity", "of": {"temperature_K": 600}, "method": {"name": "the phonons' Boltzmann equation with three-phonon, four-phonon and isotope scattering but none by electrons or spins, and wave-like tunnelling between branches, on forces from r²SCAN", "program": "The DFT code, phono3py 4.13 and FourPhonon 1.3, with our own scripts for the force constants", "known_error": "In our tests near 300 K, some in PBEsol, crystals that were too anharmonic for this method or had imaginary modes came out at 0.3 to 4 times the measured value."}, "notes": ["The crystal is taken as perfectly ordered, and any mixing of its elements on one kind of site, as in a solid solution, would usually lower the conductivity, and greatly if their masses differ widely.", "The supercells' electrons are smeared by 0.2 eV, which weakens any anomaly that comes from the Fermi surface.", "Wavevectors q are in the reciprocal axes of the conventional cell.", "The values leave out spin–orbit coupling.", "The remaining notes are on the crystal's structure and ground state.", "r²SCAN can give a metal moments that are too large, or that the real one lacks, and can choose the wrong order."], "caution": "Some of these results are doubtful; see the notes after them.", "structure": {"origin_choice": 2, "cell": {"a": 3.864, "c": 9.054}, "sites": [["Fe", "2c", 0.25, 0.25, 0.0644], ["Pd", "2c", 0.25, 0.25, 0.3532], ["O", "2a", 0.75, 0.25, 0], ["Te", "2c", 0.25, 0.25, 0.657]], "relaxed_in": "r²SCAN", "starting_structure": "a calculated one from the Open Quantum Materials Database"}, "values": {"conductivity_W_per_m_K": null}, "ground_state": {"method": "r²SCAN", "program": "dft", "energy_above_hull_meV_per_atom": 183, "magnetic_order": "antiferromagnetic"}, "notes_on_the_results": {"notes": ["The conductivity isn't settled, since in displacements as large as thermal motion's at 600 K the cubic forces are 36.6% of the harmonic ones, and we trust force constants of the lattice at rest only up to 30%. The fitted force constants give no imaginary phonon.", "Its phonons' widths are on average 10.6% of their frequencies, where we trust this perturbation theory only up to 8%. Without four-phonon scattering, whose calculated rates are unsure once they are so high, the mean width would be 6.3%. The solution itself came to 1.59 W/(m K), as a mean over directions. That and the figures below may be far off, and count as no values. In our tests, crystals that were too anharmonic mostly came out at 0.4 to 0.9 times their measured conductivities, but CuI at 4 times. The force constants were fitted to the forces in 48 randomly displaced supercells, without the long-range forces of Born charges, which need a gap.", "By direction, the solution came to 2.09 W/(m K) in the plane of a and b, and 0.59 along c.", "The forces are those of the antiferromagnetic state that was calculated, at 0 K. Its spins then have less symmetry than the crystal, so the fit averages the force constants over their domains, and misses the harmonic forces by 6.2%. Heat that the spins carry is left out, and so is their scattering of phonons. That scattering would lower the lattice's part, above all where the spins are disordered. In r²SCAN the crystal has no gap, or one of under 0.1 eV. Heat that electrons carry, which is most of a good metal's, is left out, and so is their scattering of phonons. In our test, InAs, InSb and black phosphorus, whose calculated gaps are under 0.1 eV, came within 13% of their measured conductivities. Cu, TiC and θ-TaN came within 15% of the lattice's part in published calculations that have that scattering, but W was 4 times as high. Al was about 2 to 3.5 times as high as published even without it. TiN, HfN, TaC and NbC, which were checked for their high values, were 4 to 9 times as high as published lattice parts.", "The heat capacity is 2.39 MJ/(m³ K). In displacements as large as classical thermal motion's, the cubic forces are 37% of the harmonic ones. The strongest bonds set that figure, which says little of a loosely held atom. Over all the modes, most of which carry little heat, the phonons' widths are on average 10.6% of their frequencies, and would be 6.3% without four-phonon scattering. Four-phonon collisions make 24% of the scattering of those that carry the heat.", "Half of the heat is carried by phonons below 72 cm⁻¹, and nine tenths below 281, in a spectrum that reaches 549. Half is carried by free paths of over 2.4 nm, in modes that hold 5.8% of the heat capacity. Half is carried by phonons that are faster than 2.6 km/s, and half by those that live longer than 0.99 ps. These medians follow whichever modes still carry the heat, so more scattering can raise them. Those figures are of the mean over directions. In the worst one, half of the heat is carried by modes that hold 0.25% of the heat capacity, and the carriers' velocities have a median component that way of 2.2 km/s, and their lifetimes a median of 4.3 ps. In the best, those are 4.8%, 2.1 km/s and 0.83 ps.", "By frequency, in steps of 50 cm⁻¹ from zero, the shares of the heat are 31, 32, 11, 5, 7, 5, 1, 2 and 3%, with 3% above 450. By branch, counted from the lowest at each wavevector, the first 6 carry 14, 10, 10, 6, 10 and 7%, and the other 18 together 44%.", "These are the 8 modes with the largest shares of the heat on this mesh of 1,575 wavevectors, each with its number of equivalent wavevectors, its frequency, speed and lifetime, and their joint share: branch 1 at q = (1/15, 0, 1/7), ×8, 19 cm⁻¹, 2.8 km/s, 9.1 ps, 1.3%; branch 1 at q = (2/15, 1/15, 1/7), ×16, 22 cm⁻¹, 2.5 km/s, 6.2 ps, 1.1%; branch 2 at q = (1/15, 0, 2/7), ×8, 26 cm⁻¹, 3.4 km/s, 6.3 ps, 1.1%; branch 3 at q = (1/15, 0, 1/7), ×8, 27 cm⁻¹, 3.8 km/s, 3.9 ps, 1.0%; branch 3 at q = (1/15, 0, 0), ×4, 26 cm⁻¹, 4.2 km/s, 5.1 ps, 1.0%; branch 2 at q = (1/15, 0, 3/7), ×8, 29 cm⁻¹, 3.5 km/s, 5.4 ps, 0.8%; branch 2 at q = (1/15, 0, 1/7), ×8, 20 cm⁻¹, 3.1 km/s, 4.6 ps, 0.8%; branch 1 at q = (2/15, 0, 1/7), ×8, 21 cm⁻¹, 2.7 km/s, 6.7 ps, 0.7%. The modes nearest Γ also stand for the longer waves that the mesh misses, so their shares, and those of the lowest frequencies, depend on the mesh. The four-phonon rates are sampled at random, so the lifetime and share of a mode that is scattered mostly that way can be far off.", "It would be 38% higher without four-phonon scattering, the same with one isotope of each element, and 2% lower by relaxation times, which treat every collision as resisting the flow. Tunnelling between modes gives 13% of it, or 0.21 W/(m K), which is left out of the shares of the heat above. Our own correction for the longest sound waves, which phono3py's mesh samples poorly, gives 3% of the conductivity. In grains of 100 nm, whose walls scatter every phonon, it is 1.52 W/(m K), or 96% as much. That includes 0.21 W/(m K) of tunnelling, which was calculated again with the walls' scattering added to the modes' widths. Of the heat in those grains, tunnelling aside, half is carried below 78 cm⁻¹ and nine tenths below 287, and the lowest three branches carry 32%. With tunnelling, the conductivity within such a grain is 2.01 W/(m K) along a, 2.01 along b and 0.53 along c. Tunnelling isn't calculated again for the mean values without four-phonon scattering and with one isotope of each element, but is held at 0.21 W/(m K).", "By the fitted force constants, the lowest optical mode at Γ is 43 cm⁻¹, moving the atoms mostly perpendicular to c, with 53% of its kinetic energy on Te and 47% on Pd; and the lowest mode of the waves that double the cell, at Z, is 18 cm⁻¹, moving the atoms mostly perpendicular to c, with 58% of its kinetic energy on Te and 42% on Pd. Under 40 cm⁻¹ the fit can be off by tens of cm⁻¹, and can hide a weak instability. A mode can be low because its atoms are heavy, so these shares needn't show which atom is held most loosely.", "At 600 K its phonons are strongly damped. Heat then also shifts their frequencies, which is left out, and can change the value by a third or more.", "In its harmonic spectrum, by frozen waves, a mode at Γ or on the zone's boundary is too soft, beside the calculation's noise, to be sure of its frequency or that it's real."]}, "run_times": {"this_property": ["Drawing of randomly displaced supercells: 2 s on 4 vCPUs (Intel Xeon).", "r²SCAN single point, 52 runs (spin-polarised): from 44 s (48 atoms, 24 k-points) to 4.4 min (80 atoms, 36 k-points) on 16 vCPUs (AMD EPYC), summing to 1.8 h.", "phono3py and FourPhonon, phonon Boltzmann transport with three-phonon scattering and randomly sampled four-phonon processes, after a fit of force constants to given forces (8 atoms, 1,575 three-phonon q-points): 3.9 min on 16 vCPUs (AMD EPYC).", "Together these used 30 vCPU-hours."]}}